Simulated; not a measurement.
{"formula": "TcCl3", "space_group": "C2/m", "property": "infrared spectrum", "method": {"name": "PBEsol+U (U = 3.5 eV on Tc), from the harmonic vibrations at Γ and the Born charges", "program": "dft", "known_error": "In our tests of r²SCAN on 200 measured infrared and Raman lines of 41 crystals, half of the frequencies were within 1.6% and nine in ten within 7%, soft ones worst, but no intensity was compared with a measurement; none of those tests was on a magnet or was in PBEsol+U."}, "notes": ["By symmetry, the optical modes are 6Ag + 6Bg, seen in Raman spectra alone; and 4Au + 5Bu, seen in infrared spectra alone.", "Only a few kinds of bond are examined in naming a mode's motion, so it may also stretch others.", "The lines are at their harmonic, transverse frequencies. Stability away from Γ wasn't calculated. Intensities are areas, averaged over directions and for a mole of the formula as it's written. A relative one has the largest as 100, and is null where symmetry forbids the line. Brackets give the direction of the field that is absorbed. Only the main shares of the kinetic energy are given.", "The remaining notes are on the crystal's structure and ground state.", "A real form can lie above another if it is made at high pressure or temperature. DFT can also misrank two forms, as r²SCAN puts rutile above anatase, and hcp Co above bcc.", "Without a U, the gap in r²SCAN+rVV10 of a compound with moments on an open d shell can be several times too narrow.", "r²SCAN+rVV10 can choose the wrong magnetic order, or give one to a crystal that really has none."], "caution": "Some of these results are doubtful; see the notes after them.", "values": {"infrared_active_lines": 9, "strongest_line_cm-1": 291, "its_intensity_km_per_mol": 174, "total_intensity_km_per_mol": 407, "highest_polar_longitudinal_frequency_cm-1": 351, "lines": [{"frequency_cm-1": 86, "symmetry": "Ag", "relative_intensity": null, "raman_active": true, "kinetic_energy": "Cl 98%"}, {"frequency_cm-1": 99, "symmetry": "Bu (⊥ b)", "relative_intensity": 0, "raman_active": false, "kinetic_energy": "Cl 97%"}, {"frequency_cm-1": 108, "symmetry": "Bg", "relative_intensity": null, "raman_active": true, "kinetic_energy": "Cl 96%"}, {"frequency_cm-1": 119, "symmetry": "Ag", "relative_intensity": null, "raman_active": true, "kinetic_energy": "Cl 100%"}, {"frequency_cm-1": 134, "symmetry": "Bu (⊥ b)", "relative_intensity": 0, "raman_active": false, "kinetic_energy": "Cl 91%"}, {"frequency_cm-1": 136, "symmetry": "Bg", "relative_intensity": null, "raman_active": true, "kinetic_energy": "Tc 52%, Cl 48%"}, {"frequency_cm-1": 140, "symmetry": "Bg", "relative_intensity": null, "raman_active": true, "kinetic_energy": "Cl 89%"}, {"frequency_cm-1": 142, "symmetry": "Au (∥ b)", "relative_intensity": 0, "raman_active": false, "kinetic_energy": "Cl 90%"}, {"frequency_cm-1": 147, "symmetry": "Ag", "relative_intensity": null, "raman_active": true, "kinetic_energy": "Tc 63%, Cl 37%"}, {"frequency_cm-1": 186, "symmetry": "Bg", "relative_intensity": null, "raman_active": true, "kinetic_energy": "Tc 80%, Cl 20%"}, {"frequency_cm-1": 254, "symmetry": "Bu (⊥ b)", "relative_intensity": 4, "raman_active": false, "kinetic_energy": "Cl 94%", "motion": "stretches Tc–Cl"}, {"frequency_cm-1": 259, "symmetry": "Au (∥ b)", "relative_intensity": 5, "raman_active": false, "kinetic_energy": "Cl 97%", "motion": "stretches Tc–Cl"}, {"frequency_cm-1": 262, "symmetry": "Ag", "relative_intensity": null, "raman_active": true, "kinetic_energy": "Cl 98%", "motion": "stretches Tc–Cl"}, {"frequency_cm-1": 280, "symmetry": "Bg", "relative_intensity": null, "raman_active": true, "kinetic_energy": "Cl 71%, Tc 29%", "motion": "stretches Tc–Cl"}, {"frequency_cm-1": 283, "symmetry": "Ag", "relative_intensity": null, "raman_active": true, "kinetic_energy": "Cl 96%", "motion": "stretches Tc–Cl"}, {"frequency_cm-1": 291, "symmetry": "Au (∥ b)", "relative_intensity": 100, "raman_active": false, "kinetic_energy": "Cl 68%, Tc 32%", "motion": "stretches Tc–Cl"}, {"frequency_cm-1": 293, "symmetry": "Bg", "relative_intensity": null, "raman_active": true, "kinetic_energy": "Cl 76%, Tc 24%", "motion": "stretches Tc–Cl"}, {"frequency_cm-1": 300, "symmetry": "Ag", "relative_intensity": null, "raman_active": true, "kinetic_energy": "Cl 72%, Tc 28%", "motion": "stretches Tc–Cl"}, {"frequency_cm-1": 301, "symmetry": "Bu (⊥ b)", "relative_intensity": 86, "raman_active": false, "kinetic_energy": "Cl 62%, Tc 38%", "motion": "stretches Tc–Cl"}, {"frequency_cm-1": 304, "symmetry": "Au (∥ b)", "relative_intensity": 18, "raman_active": false, "kinetic_energy": "Cl 93%", "motion": "stretches Tc–Cl"}, {"frequency_cm-1": 341, "symmetry": "Bu (⊥ b)", "relative_intensity": 22, "raman_active": false, "kinetic_energy": "Cl 52%, Tc 48%", "motion": "stretches Tc–Cl"}]}, "structure": {"cell": {"a": 6.027, "b": 9.573, "c": 6.208, "beta": 107.9}, "sites": [["Tc", "4g", 0, 0.1408, 0], ["Cl", "4i", 0.249, 0, 0.2695], ["Cl", "8j", 0.2349, 0.3306, 0.2201]], "relaxed_in": "r²SCAN+rVV10", "starting_structure": "a measured one from the Crystallography Open Database"}, "ground_state": {"method": "r²SCAN+rVV10", "program": "dft", "energy_above_hull_meV_per_atom": 18, "magnetic_order": "antiferromagnetic", "kind_of_order_is_decided_in_this_method": false}, "notes_on_the_results": {"notes": ["In r²SCAN+rVV10 the gap is under 0.3 eV, so the crystal was relaxed again in PBEsol+U, with a U of 3.5 eV on Tc. These results are for that crystal, and the structure that is given is the one from which it began. The new cell is 20.0% larger, and its gap on the k-mesh is 2.13 eV.", "The second strongest line, at 301 cm⁻¹, is 86% as strong as the strongest, so a small error could make them change places.", "The Born charges, as means over directions and each element's atoms, are 2.25 for Tc and −0.75 for Cl. A line's dipole needn't follow from the mean Born charges, since their principal values run from 1.09 to 3.05 for Tc and from −1.60 to −0.02 for Cl.", "In PBEsol+U the crystal relaxed again to a b axis 11% longer than the given structure's. So the given structure's own values may differ.", "The remaining notes are on the crystal's structure and ground state.", "The crystal lies 18 meV per atom above another structure of this formula, a measured one (COD 4103494) in space group R-3m.", "The magnetic order is undecided, since the lowest states are too close to rank with confidence."]}, "run_times": {"this_property": ["PBEsol+U single point, 7 runs (spin-polarised): from 17 s to 56 s (both of those: 16 atoms, 32 k-points) on 4 vCPUs (Intel Xeon), summing to 4.3 min.", "PBEsol+U search for the lowest filling of the orbitals, 3 runs (16 atoms, 9 k-points, spin-polarised, light settings): 23 s to 3.7 min each on 4 vCPUs (Intel Xeon), summing to 7.8 min.", "PBEsol+U relaxation, 4 runs (16 atoms, spin-polarised): from 15 s (32 k-points, 2 steps) to 54 s (32 k-points, 10 steps) on 16 vCPUs, summing to 2.3 min.", "PBEsol+U single point with band energies (8 atoms, 192 k-points, bands at 85 k-points, spin-polarised): 16 s on 16 vCPUs (AMD EPYC).", "PBEsol+U single point with band energies, 2 runs (8 atoms, 192 k-points, spin-polarised): 49 s (bands at 30 k-points) and 49 s (bands at 15 k-points) on 4 vCPUs (Intel Xeon).", "PBEsol+U DFPT Γ-point phonons, permittivity and Born charges with their ground state (8 atoms, 84 k-points, 192-point k-mesh for the field's response in a reduced basis, 320-point k-mesh for the sum of the electric susceptibility, spin-polarised): 6.3 min on 16 vCPUs (Intel Xeon).", "Together these used 3.3 vCPU-hours."]}}